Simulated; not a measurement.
{"formula": "CsTaPS6", "space_group": "P2_1/c", "property": "effective masses", "method": {"name": "r²SCAN+rVV10 without spin–orbit coupling or phonons, as the bare bands' conductivity masses, averaged over each edge's carriers at 300 K", "program": "The DFT code and BoltzTraP2 26.3.1"}, "notes": ["A carrier's mass is the harmonic mean over directions.", "The distance to the next band is the least at one k-point, among the states within 0.1 eV of the edge.", "A density-of-states mass gives the effective density of states at 300 K, and can lie under the conductivity mass where a band isn't parabolic.", "Coordinates of k are in the reciprocal axes of the conventional cell.", "The remaining notes are on the crystal's structure and ground state.", "The gap in r²SCAN+rVV10 is typically 20 to 30% too narrow, by our tests."], "caution": "Some of these results are doubtful; see the notes after them.", "values": {"electron_mass_mₑ": 11, "electron_masses_by_direction_mₑ": {"along b": 7.2, "at 24° from a": 9.4, "at 5° from [101]": 27}, "electron_density_of_states_mass_mₑ": 5.9, "effective_density_of_conduction_states_at_300_K_per_cm3": 3.6e+20, "conduction_bottom_at": "Γ", "distance_to_the_next_conduction_band_eV": 0.0, "hole_mass_mₑ": 3.5, "hole_masses_by_direction_mₑ": {"at 4° from a": 1.7, "along b": 6.7, "at 4° from the normal to the ab plane": 8.1}, "hole_density_of_states_mass_mₑ": 4.2, "effective_density_of_valence_states_at_300_K_per_cm3": 2.1e+20, "valence_top_at": "near k = (0.45, 0, −0.31)", "distance_to_the_next_valence_band_eV": 0.0}, "structure": {"cell": {"a": 8.804, "b": 12.421, "c": 17.436, "beta": 99.22}, "sites": [["Cs", "4e", 0.1627, 0.0657, 0.1809], ["Cs", "4e", 0.3064, 0.1175, 0.7814], ["Ta", "4e", 0.161, 0.6818, 0.1372], ["Ta", "4e", 0.4085, 0.7395, 0.0087], ["P", "4e", 0.2196, 0.2437, 0.9932], ["P", "4e", 0.295, 0.7363, 0.3221], ["S", "4e", 0.0158, 0.5445, 0.1574], ["S", "4e", 0.0419, 0.1772, 0.9156], ["S", "4e", 0.1048, 0.705, 0.7506], ["S", "4e", 0.1439, 0.1906, 0.5835], ["S", "4e", 0.1549, 0.6327, 0.997], ["S", "4e", 0.2463, 0.6368, 0.4075], ["S", "4e", 0.3377, 0.6517, 0.6007], ["S", "4e", 0.3415, 0.5696, 0.0709], ["S", "4e", 0.3464, 0.1509, 0.4358], ["S", "4e", 0.3865, 0.1277, 0.0211], ["S", "4e", 0.3971, 0.6538, 0.2413], ["S", "4e", 0.4279, 0.645, 0.8763]], "relaxed_in": "r²SCAN+rVV10", "starting_structure": "a measured one from the Crystallography Open Database"}, "ground_state": {"method": "r²SCAN+rVV10", "program": "dft", "energy_above_hull_meV_per_atom": 0, "magnetic_order": "none"}, "notes_on_the_results": {"on_the_method": {"known_error": "We have no test on bands as narrow as its electrons' and holes', whose masses depend strongly on the functional, and whose real carriers often hop as small polarons."}}, "run_times": {"this_property": ["r²SCAN+rVV10 single point with band energies, 7 runs (72 atoms, 6 k-points): from 23 s (bands at 1 k-point) to 10 min (bands at 254 k-points) on 16 vCPUs, summing to 31 min.", "BoltzTraP2, band interpolation and Boltzmann transport (72 atoms, 20 bands, 351 irreducible k-points): 8 s on 4 vCPUs (AMD EPYC).", "Together these used 8.3 vCPU-hours."]}}